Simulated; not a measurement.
{"material": "amorphous Si₁₅Sb₉Te₇₆", "family": "selector and phase-change alloys", "design": {"base": "Te", "second": "Si", "second_percent": 15, "third": "Sb", "third_percent": 9, "fourth": null, "fourth_percent": 0}, "nominal_atomic_percent": {"Sb": 9.0, "Si": 15.0, "Te": 76.0}, "method": "One cell of this glass, which learned potentials quenched from the melt and DFT then relaxed. One cell's values scatter about the glass's. The melts were cooled under a load, which was chosen to bring six trial glasses near their measured densities. So fast a quench leaves more disorder than a real glass has, and the composition may really crystallise or unmix. VASP then calculated the cells in r²SCAN+rVV10 at one k-point, without spin. A learned potential proposes how the ions follow a strain or a field, and directions in which it slides are pinned. That can leave one cell's modulus a fifth too high. The moduli are Voigt's averages, an upper bound. Neighbours are counted within 0.4 Å of the sum of their covalent radii but not across four-membered rings, and their means are over the atoms. The mean bond length averages each kind of bond's median. The formation energy is from the elements' crystals and molecules, with no correction. The electrons' responses are plain r²SCAN's. The spectrum is of independent electrons on a finer mesh, with the empty bands raised by HSE06's shift. Tauc's line is fitted where α is 100,000 to 400,000 per cm. The index is at 1550 nm, from that spectrum alone. The index leaves out the defects' absorption, below the Tauc gap or under 0.25 eV in r²SCAN. A nearly gapless cell's index can be a fifth from the others'.", "check_against_measurements": {"summary": "Against measurements on chalcogenide films and glasses, this method's mean error, and its root-mean-square error in a change, were: density 3% low and 4% (32 cases, and 1 with no value); Young's modulus 14% low and 20% (32 cases); index 7% high and 11% (18 cases); dielectric constant κ 4% high and 24% (8 cases, and 2 with no value); Tauc gap 22% low and 29% (27 cases). Over amorphous materials of all sorts, they were 1% high and 2% for 50 bond lengths, and 1% high and 13% for 53 coordination numbers. Between like materials the Tauc gap did no better than predicting no change. There were too few cases to judge dielectric constant κ. No formation energy or thermal conductivity was compared.", "properties": {"density": {"bar": "met", "least_change_taken_as_resolved": "10%"}, "Young's modulus": {"bar": "missed, with an error in a change of 20%, against a bar of 13% and 44% for predicting no change", "least_change_taken_as_resolved": "22%"}, "refractive index": {"bar": "missed, with an error in a change of 11%, against a bar of 3.5% and 22% for predicting no change", "least_change_taken_as_resolved": "13%"}, "mean bond length": {"bar": "missed, with an error in a change of 2.7% among films, against a bar of 2% and 22% for predicting no change", "least_change_taken_as_resolved": "4%"}, "mean coordination number": {"bar": "missed, with an error in a change of 13% (15% among films), against a bar of 10% and 69% for predicting no change", "least_change_taken_as_resolved": "17%"}}, "failed": {"Tauc gap, between like materials": "an error in a change of 29%, against a bar of 9% and 24% for predicting no change"}}, "atoms_in_the_cell": {"Sb": 8, "Si": 15, "Te": 75}, "density_g_per_cm3": 5.167, "youngs_modulus_gpa": 19.121, "mean_coordination": 2.571, "mean_bond_length_angstrom": 2.714, "formation_energy_ev_per_atom": 0.051, "bulk_modulus_gpa": 16.293, "shear_modulus_gpa": 7.329, "failures": [], "structure_from_the_learned_potential": {"cubic_cell_side_angstrom": 15.041, "positions_angstrom": {"Sb": [[7.031, 10.086, 13.203], [3.485, 8.675, 0.033], [7.507, 0.642, 14.71], [9.016, 12.065, 3.53], [13.227, 5.647, 5.577], [13.189, 1.352, 4.426], [0.228, 9.088, 4.15], [0.266, 14.917, 0.614]], "Si": [[9.951, 1.138, 2.996], [0.959, 13.0, 5.282], [2.73, 5.993, 4.199], [11.03, 5.826, 13.06], [1.881, 6.466, 12.744], [5.601, 0.247, 9.304], [5.312, 2.161, 10.626], [13.411, 2.872, 7.722], [2.08, 12.879, 7.323], [13.461, 13.927, 12.518], [14.197, 11.562, 8.127], [14.364, 13.374, 9.58], [10.026, 13.124, 13.513], [13.86, 4.503, 11.389], [2.239, 11.779, 3.747]], "Te": [[13.733, 11.984, 5.676], [14.874, 7.632, 6.783], [5.667, 10.989, 2.097], [13.694, 6.91, 10.632], [10.291, 11.06, 12.112], [8.059, 5.955, 8.673], [8.295, 12.775, 0.244], [4.792, 6.268, 9.726], [12.246, 13.549, 14.677], [7.635, 7.525, 11.969], [15.002, 3.399, 5.755], [6.328, 9.704, 7.258], [7.448, 3.314, 11.269], [9.335, 7.151, 5.122], [12.032, 8.787, 6.681], [11.459, 14.172, 3.374], [10.771, 3.073, 4.313], [2.626, 14.245, 11.713], [0.764, 6.696, 2.746], [13.512, 2.092, 1.328], [8.741, 12.835, 10.127], [1.02, 0.214, 4.293], [8.732, 5.948, 14.078], [6.361, 3.324, 13.988], [11.376, 10.462, 2.692], [9.956, 12.535, 6.151], [14.971, 2.997, 9.712], [11.666, 3.53, 12.198], [0.882, 3.414, 2.109], [2.587, 1.45, 1.018], [6.24, 4.927, 2.843], [3.417, 3.65, 3.761], [10.941, 7.375, 11.09], [14.759, 11.933, 11.665], [12.44, 10.106, 9.13], [9.775, 1.976, 0.624], [12.323, 14.624, 10.371], [0.928, 8.63, 13.594], [6.597, 8.729, 0.567], [2.191, 12.707, 14.205], [0.914, 11.155, 1.763], [3.923, 6.056, 14.15], [12.722, 6.293, 14.876], [4.292, 13.863, 0.585], [12.492, 0.622, 7.172], [4.26, 1.673, 12.879], [2.946, 9.637, 4.938], [4.739, 7.372, 3.442], [1.532, 10.694, 8.458], [15.033, 0.799, 12.962], [2.175, 7.04, 10.289], [8.236, 3.097, 8.287], [8.912, 10.617, 7.963], [9.252, 15.026, 12.057], [4.214, 13.396, 3.551], [6.692, 6.401, 6.299], [1.22, 14.838, 8.691], [12.941, 8.985, 14.491], [0.618, 4.333, 13.174], [5.66, 9.164, 9.941], [7.308, 9.862, 4.063], [7.776, 0.258, 4.051], [10.367, 9.929, 0.081], [7.842, 14.949, 8.236], [4.231, 10.0, 12.652], [11.868, 7.841, 3.578], [3.827, 3.456, 9.074], [4.252, 0.964, 7.265], [6.972, 3.684, 5.568], [4.51, 13.085, 6.675], [6.065, 1.274, 2.161], [11.737, 4.747, 7.758], [8.744, 6.235, 2.544], [4.967, 13.154, 10.509], [2.442, 6.302, 6.662]]}}, "structure_relaxed_by_dft": {"cubic_cell_side_angstrom": 15.217, "positions_angstrom": {"Sb": [[7.477, 10.525, 13.412], [3.332, 9.01, 14.883], [7.362, 0.702, 14.882], [9.09, 12.076, 3.761], [13.47, 5.625, 5.58], [13.265, 1.277, 4.502], [0.103, 9.175, 4.156], [0.125, 15.069, 0.866]], "Si": [[10.02, 1.029, 2.954], [0.943, 13.049, 5.286], [2.722, 6.143, 4.155], [11.264, 5.814, 13.344], [2.005, 6.526, 12.625], [5.721, 0.346, 9.347], [5.354, 2.186, 10.762], [13.573, 2.836, 7.8], [2.115, 13.037, 7.316], [13.665, 14.022, 12.663], [14.348, 11.705, 8.18], [14.503, 13.551, 9.607], [10.137, 13.235, 13.71], [14.101, 4.505, 11.554], [2.284, 11.84, 3.785]], "Te": [[13.922, 11.945, 5.673], [15.019, 7.672, 6.848], [5.774, 11.118, 2.111], [13.804, 6.879, 10.774], [10.243, 11.134, 12.313], [8.382, 6.238, 8.702], [8.353, 12.822, 0.217], [4.927, 6.229, 9.713], [12.429, 13.5, 14.793], [7.937, 7.655, 12.444], [15.194, 3.312, 5.84], [6.224, 10.054, 7.862], [7.45, 3.392, 11.443], [9.452, 7.248, 5.303], [12.22, 8.856, 6.847], [11.586, 14.289, 3.42], [10.861, 2.996, 4.234], [2.624, 14.475, 11.447], [0.744, 6.806, 2.7], [13.647, 2.015, 1.494], [8.876, 13.2, 10.274], [0.886, 0.069, 4.2], [8.945, 5.781, 14.329], [6.085, 3.273, 14.34], [11.503, 10.41, 3.007], [10.005, 12.679, 6.339], [15.108, 2.97, 9.809], [11.995, 3.511, 12.555], [0.953, 3.522, 2.097], [2.502, 1.418, 1.042], [6.446, 5.214, 2.865], [3.424, 3.807, 3.576], [11.049, 7.323, 11.33], [14.927, 12.062, 11.664], [12.607, 10.259, 9.251], [9.808, 1.802, 0.555], [12.494, 14.793, 10.542], [0.865, 8.617, 13.414], [6.679, 9.01, 0.471], [2.527, 12.769, 14.042], [0.903, 11.205, 1.836], [4.173, 6.505, 13.893], [12.995, 6.309, 15.118], [4.301, 14.036, 0.556], [12.65, 0.554, 7.284], [4.2, 1.649, 12.939], [2.876, 9.675, 5.017], [4.675, 7.636, 3.518], [1.546, 10.878, 8.52], [0.086, 0.618, 13.265], [2.303, 7.006, 10.14], [8.423, 3.429, 8.722], [8.991, 10.754, 8.157], [9.492, 0.012, 12.305], [4.194, 13.54, 3.687], [6.735, 6.728, 6.451], [1.261, 15.023, 8.689], [13.154, 9.031, 14.879], [0.867, 4.343, 13.156], [5.886, 8.98, 10.398], [7.085, 10.227, 4.425], [7.883, 0.086, 4.022], [10.642, 9.907, 0.441], [8.03, 0.04, 8.421], [4.109, 10.801, 12.746], [12.002, 7.735, 3.791], [3.816, 3.433, 9.154], [4.349, 1.155, 7.351], [6.799, 4.107, 5.437], [4.541, 13.246, 6.606], [6.109, 1.218, 2.249], [11.886, 4.711, 7.711], [8.921, 6.568, 2.645], [4.974, 13.365, 10.347], [2.41, 6.286, 6.618]]}}, "run_times": ["melt and quench on a learned NEP in LAMMPS, and an anneal on PET-MAD-S 1.6, 6 runs (97 to 102 atoms): 750 to 1,204 s each on 4 vCPUs (AMD EPYC, Intel Xeon).", "r²SCAN+rVV10 relaxation in VASP, 6 runs (97 to 102 atoms): 770 to 3,952 s each on 16 vCPUs (AMD EPYC, Intel Xeon).", "r²SCAN response to a field in VASP, 2 runs (97 to 98 atoms): 4,866 to 8,885 s each on 16 vCPUs (AMD EPYC).", "r²SCAN+rVV10 force constants in VASP, 2 runs (97 to 98 atoms): 674 to 853 s each on 16 vCPUs (AMD EPYC).", "r²SCAN+rVV10 elastic constants in VASP, 6 runs (97 to 102 atoms): 988 to 1,334 s each on 16 vCPUs (AMD EPYC, Intel Xeon).", "HSE06 levels in VASP, 4 runs (97 to 102 atoms): 152 to 244 s each on 16 vCPUs (AMD EPYC, Intel Xeon).", "r²SCAN optical spectrum in VASP, 4 runs (97 to 102 atoms): 471 to 1,126 s each on 16 vCPUs (AMD EPYC, Intel Xeon).", "r²SCAN response to a field in VASP, with no result, 2 runs: 110 to 133 s each on 16 vCPUs (AMD EPYC)."]}